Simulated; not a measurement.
{"formula": "Cs2CuBr5", "space_group": "I4mm", "property": "spin–orbit splittings at the band edges", "method": {"name": "r²SCAN with spin–orbit coupling", "program": "dft", "known_error": "In our tests on 11 semiconductors with no atom heavier than tellurium, r²SCAN's split-off energies were typically 5% under the measured ones (in Carrier and Wei, arXiv:cond-mat/0403409), while its gaps are usually too narrow, and its spin splittings have had only one test against measurement (Sakano et al., arXiv:1205.3005)."}, "notes": ["The bands, and so the gap, were made self-consistent with spin–orbit coupling, with no atom moved.", "Coordinates of k are in the reciprocal axes of the conventional cell."], "caution": "Some of these results are doubtful; see the notes after them.", "values": {"r²SCAN_gap_without_the_coupling_eV": 0.42, "r²SCAN_gap_with_the_coupling_eV": 0.34, "valence_top_at": "near k = (0.04, 0.04, 0)", "conduction_bottom_at": "near k = (0.46, 0.46, 0.46)", "valence_spin_splitting_meV": 14, "valence_spin_splitting_coefficient_α_eV_Å": 0.15, "conduction_spin_splitting_meV": 18}, "structure": {"cell": {"a": 7.478, "c": 10.148}, "sites": [["Cs", "4b", 0, 0.5, 0], ["Cu", "2a", 0, 0, 0.2201], ["Br", "2a", 0, 0, 0.9507], ["Br", "8c", 0.223, 0.223, 0.252]], "relaxed_in": "r²SCAN+rVV10", "starting_structure": "a calculated one from the Alexandria database"}, "ground_state": {"method": "r²SCAN+rVV10", "program": "dft", "energy_above_hull_meV_per_atom": 40, "magnetic_order": "none"}, "notes_on_the_results": {"notes": ["r²SCAN's gap with the coupling, 0.34 eV, is well under HSE06's with spin–orbit coupling, 0.83, which can make the spin splittings many times too large.", "Without the coupling, the valence edge at Γ has three levels within 267 meV. With it, the second pair of levels there lies 203 meV lower than the first, and the third 358 meV lower. The closest fit to one threefold level has a split-off energy of 186 meV. That doesn't count as a value, since without the coupling another level lies only 38 meV beyond them, and may be among those pairs.", "Without the coupling, the conduction edge isn't a threefold level that lies clear of the other bands, so it gets no split-off energy.", "Spins at the valence edge: the band's two branches lie 14 meV apart. The edge lies 0.050 Å⁻¹ from Γ, where time reversal makes them meet, and 2.8 meV higher than the band there. Near Γ they part by 2αk, with a linear coefficient α of 0.15 eV Å across [0 0 1] and next to nothing along it. The spins circle round the point at right angles to k, in Rashba's pattern. Their component along any one axis makes up at most 50% of their squared length, with each direction of k weighted by its splitting squared. Rashba's pattern makes up 100% of the spins' squared length, with the same weights.", "Spins at the conduction edge: the band's two branches lie 18 meV apart. The edge is a valley away from the k-points at which time reversal makes them meet, so it has no linear coefficient. Of such points the band comes nearest to the edge at the zone-boundary point k = (0.5, 0.5, 0), 25 meV higher, near which its branches part by 2αk, with α of 0.22 eV Å along [1 −1 0], 0.13 along [1 1 0], and next to nothing at right angles to both.", "The remaining notes are on the crystal's structure and ground state.", "In r²SCAN+rVV10, a gap as narrow as this crystal's is often half the real one, or less."]}, "run_times": {"this_property": ["r²SCAN single point, 2 runs (8 atoms): 13 s (45 k-points) and 20 s (5×5×5 k-mesh) on 4 vCPUs (Intel Xeon).", "r²SCAN single point with band energies, 2 runs (8 atoms, 75 k-points): 19 s (bands at 13 k-points) and 36 s (bands at 57 k-points) on 4 vCPUs (Intel Xeon).", "r²SCAN+SOC single point with band energies (8 atoms, 75 k-points, with a search for the band edges over many further k-points): 16 s on 16 vCPUs (AMD EPYC).", "Together these used 10 vCPU-minutes."]}}